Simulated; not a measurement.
{"formula": "CaNi2RuGa4", "space_group": "R-3m", "property": "plasma frequency and Fermi velocity", "method": {"name": "r²SCAN", "program": "The DFT code and BoltzTraP2 26.3.1", "known_error": "In our tests on 28 metals, its plasma frequencies missed the measured ones by 13% in the median and were mostly too high, most of all in the magnets Fe and FeSn, at 1.7 and 2.6 times the measured."}, "notes": ["BoltzTraP2 interpolated the bands from 515 irreducible k-points. The sums over the Fermi surface are at 300 K, without spin–orbit coupling. The plasma frequency is Drude's, unscreened. All electrons are taken to have one mean free path λ, which isn't calculated. Correlations that make electrons heavier are left out."], "values": {"plasma_frequency_eV": 3.9, "rms_fermi_velocity_1e5_m_per_s": 4.41, "resistivity_times_mean_free_path_1e-16_ohm_m2": 17.4, "lowest_plasma_frequency_eV": 1.82, "highest_plasma_frequency_eV": 4.6, "resistivity_times_mean_free_path_along_best_axis_1e-16_ohm_m2": 12.9, "resistivity_times_mean_free_path_along_worst_axis_1e-16_ohm_m2": 55.5}, "structure": {"cell": {"a": 4.057, "c": 27.236}, "sites": [["Ca", "3a", 0, 0, 0], ["Ni", "6c", 0, 0, 0.2291], ["Ru", "3b", 0, 0, 0.5], ["Ga", "6c", 0, 0, 0.131], ["Ga", "6c", 0, 0, 0.406]], "relaxed_in": "r²SCAN", "starting_structure": "a calculated one from the Alexandria database"}, "ground_state": {"method": "r²SCAN", "program": "dft", "energy_above_hull_meV_per_atom": 75, "magnetic_order": "none"}, "notes_on_the_results": {"notes": ["The plasma frequency is 4.60 eV in the ab plane and 1.82 along c, with a root mean square of 3.90. On their own k-mesh, these sums have 0.48 states per eV and atom at the Fermi level.", "The resistivity times λ is 12.9 × 10⁻¹⁶ Ω m² in the ab plane and 55.5 along c, with a harmonic mean of 17.4."]}, "run_times": {"this_property": ["r²SCAN single point with band energies (8 atoms, 432 k-points, bands at 80 k-points): 15 s on 4 vCPUs (AMD EPYC).", "r²SCAN single point with band energies, 4 runs (8 atoms, 432 k-points): from 14 s (bands at 198 k-points) to 19 s (bands at 320 k-points) on 16 vCPUs (AMD EPYC), summing to 62 s.", "BoltzTraP2, band interpolation and Boltzmann transport, 3 runs (8 atoms, 4 bands): from 4 s (198 irreducible k-points) to 8 s (515 irreducible k-points) on 4 vCPUs (AMD EPYC), summing to 18 s.", "Together these used 19 vCPU-minutes."]}}